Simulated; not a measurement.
{"formula": "BaZnIrO5", "space_group": "C2/c", "property": "orbital make-up of the electronic states", "method": {"name": "r²SCAN, with Löwdin's projections of the states", "program": "our DFT code", "known_error": "In our tests on 61 crystals, our DFT code and VASP agreed within 0.05 eV on a centre and 1 point on a share nine times in ten, but another choice of orbitals often changes a share by 10 to 60% of itself, and typically moves a centre by 0.1 eV, or by 0.3 for an early metal's d and 0.7 for a metal's p."}, "notes": ["Our DFT code projects the states on free atoms' orbitals, made orthogonal by Löwdin's method, and our own script averages over energy, so counts and shares are approximate.", "A shell's centre is the mean energy of the middle 80% of its filled states, over all its element's atoms, and its marks are the means around their 10% and 90% points. Its count includes its share of the bonds, so a formally empty shell has one too.", "What a shell has below the lowest energy that is counted, as in the 2s bands of N, O and F, is left out, so its count can be short.", "In our tests against measurement (in arXiv:1505.05245 and arXiv:2007.11150), r²SCAN put the d states of Zn and Cd 1.6 to 3.2 eV too high.", "Energies are from the valence-band top, and states are counted down to −12 eV, or −17 for Ba 5p and Zn 3d. A shell may have gaps between its marks, so its centre is a mean and needn't be a level. Weight in a distant band can pull a mark far out, and the centre too.", "The shares of the highest filled and the lowest empty state are means over any states that are degenerate with them. Those within 0.3 eV can differ, since a flatter band nearby can outweigh that state.", "The rest of the states lies in shells that aren't named, such as most elements' outer s, or in no orbital, as between the atoms. Most metals' empty p shells aren't projected on, so their neighbours' counts and shares take in part of that weight.", "The empty d shell of Ba is projected on for the shares, and not for the counts.", "The d shell of Ba is wide enough to take in part of the neighbours' states, so its weight in the filled states can be too high.", "These states are calculated without spin–orbit coupling, which would split Ba 5p and Ir 5d.", "The remaining notes are on the crystal's structure and ground state.", "With spin–orbit coupling a gap in r²SCAN is usually too narrow, so it needn't be nearer the real one than the gap without.", "The magnetic orders were compared without spin–orbit coupling, which is strong on Ir, and can change which is lowest.", "r²SCAN can choose the wrong magnetic order, or give one to a crystal that really has none."], "caution": "The crystal's structure or ground state is in some doubt; see the notes after the results.", "structure": {"cell": {"a": 6.811, "b": 9.579, "c": 7.312, "beta": 111.02}, "sites": [["Ba", "4e", 0, 0.3386, 0.25], ["Zn", "4e", 0, 0.691, 0.25], ["Ir", "4a", 0, 0, 0], ["O", "4e", 0, 0.0591, 0.25], ["O", "8f", 0.0928, 0.1858, 0.5896], ["O", "8f", 0.2111, 0.4361, 0.9287]], "relaxed_in": "r²SCAN", "starting_structure": "a calculated one from the Alexandria database"}, "values": {"filled_shells": {"Ba 5p": {"electrons_per_atom": 5.9, "centre_eV": -10.71, "lower_mark_eV": -10.9, "upper_mark_eV": -8.9}, "Zn 3d": {"electrons_per_atom": 9.9, "centre_eV": -5.24, "lower_mark_eV": -6.4, "upper_mark_eV": -3.1}, "Ir 5d": {"electrons_per_atom": 6.1, "centre_eV": -4.99, "lower_mark_eV": -7.4, "upper_mark_eV": -0.5}, "O 2p": {"electrons_per_atom": 5.0, "centre_eV": -3.07, "lower_mark_eV": -6.7, "upper_mark_eV": -0.8}}, "shares_within_0.3_eV_of_the_valence_band_top_percent": {"O 2p": 62, "Ir 5d": 30, "Zn 3d": 3, "Ba 5d": 1, "the rest": 4}, "shares_within_0.3_eV_of_the_conduction_band_bottom_percent": {"Ir 5d": 48, "O 2p": 44, "Ba 5d": 2, "Zn 3d": 1, "the rest": 5}, "shares_of_the_highest_filled_state_percent": {"O 2p": 62, "Ir 5d": 31, "Zn 3d": 2, "Ba 5d": 1, "the rest": 4}, "shares_of_the_lowest_empty_state_percent": {"Ir 5d": 49, "O 2p": 41, "Ba 5d": 2, "Zn 3d": 1, "the rest": 7}}, "ground_state": {"method": "r²SCAN", "program": "our DFT code", "energy_above_hull_meV_per_atom": 61, "magnetic_order": "antiferromagnetic"}, "notes_on_the_results": {"notes": ["The highest energy at which Ba 5p holds most of the states is −10.48 eV, and the next band begins 1.55 eV above that.", "The remaining notes are on the crystal's structure and ground state.", "The ground state's band edges weren't searched for again with spin–orbit coupling, so its gap with that may be too wide.", "Without a U, the gap in r²SCAN of a compound with moments on an open d shell can be several times too narrow."]}, "run_times": {"this_property": ["Our DFT code, r²SCAN single point with density of states, 2 runs (32 atoms, 75 k-points, 432-point k-mesh for the density of states, spin-polarised): 1.9 to 2.1 min each on 16 vCPUs (AMD EPYC).", "Of these, the runs added for the analysis of the shells (methods run: r²SCAN) used 34 vCPU-minutes.", "Of these, the runs added for the analysis of the band edges (methods run: r²SCAN) used 30 vCPU-minutes.", "A calculation may also rest on runs that weren't added for it."]}}